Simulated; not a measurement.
{"formula": "LaNiIrSn2", "space_group": "P4/nmm", "property": "band gap", "method": {"name": "HSE06, without phonons or spin–orbit coupling", "program": "dft", "known_error": "In our tests HSE06 closed several narrow gaps, of up to 0.3 eV, and an optical one of 0.75 eV. A zero can also be false where the real crystal has a lower symmetry."}, "values": {"band_gap_eV": 0.0, "band_gap_with_spin_orbit_eV": null}, "structure": {"origin_choice": 2, "cell": {"a": 4.45, "c": 10.521}, "sites": [["La", "2c", 0.25, 0.25, 0.247], ["Ni", "2c", 0.25, 0.25, 0.6234], ["Ir", "2a", 0.75, 0.25, 0], ["Sn", "2b", 0.75, 0.25, 0.5], ["Sn", "2c", 0.25, 0.25, 0.8619]], "relaxed_in": "r²SCAN", "starting_structure": "a calculated one from the Open Quantum Materials Database"}, "ground_state": {"method": "r²SCAN", "program": "dft", "energy_above_hull_meV_per_atom": 0, "band_gap_eV": 0.0, "band_gap_with_spin_orbit_eV": 0.0, "magnetic_order": "none"}, "notes_on_the_results": {"notes": ["HSE06 with spin–orbit coupling wasn't run, since so plain a metal would have no gap with it either."]}, "run_times": {"this_property": ["HSE06 single point with band energies (10 atoms, 72 k-points, bands at 6 k-points): 17 s on 16 vCPUs (AMD EPYC)."]}}